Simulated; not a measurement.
{"formula": "Mg5Sn3", "space_group": "Cmmm", "property": "optical response and colour of a metal", "method": {"name": "r²SCAN", "program": "dft", "known_error": "In our tests on 21 metals, its reflectance near 633 nm missed the measured one by 4 percentage points in the median, but by 19 to 28 in copper, TiN and AuAl₂, and in an earlier test by 38 in VN."}, "notes": ["The spectrum is that of independent particles, without local fields or spin–orbit coupling. The free electrons' damping isn't calculated, but taken as 0.1 eV. The transitions between bands are smeared by 0.1 eV, and their lifetimes, which would smooth peaks and dips, are left out.", "A reflectance is a flat surface's at normal incidence, and the colour is that of its mirror reflection in daylight. They and ε are means over polarisations. The film is free-standing and has that mean ε, and the sunlight is AM1.5G. The sphere is far smaller than the wavelength, and a value for a range is a mean over photon energy.", "The lowest plasmon is taken as the first energy at which ε₁ rises through zero with an ε₂ under 2, or under 5 if that zero is sharp. The strongest peak of energy loss can lie far higher. Over 8 eV ε₁ often grazes zero, so the plasmon can be many eV wide, and another zero could have counted. Its energy hasn't been tested against measurement.", "The remaining notes are on the crystal's structure and ground state.", "r²SCAN puts grey tin, the reference for Sn, about 0.1 eV per atom too far below white tin, the metal (against the real difference in Mehl et al., arXiv:2010.07168). So a metal's formation energy can be about 0.1 eV too high for each Sn atom, as our fit to measured intermetallics also finds, with a wide scatter. That changes its energy above the hull only where elemental Sn is a competing phase."], "structure": {"cell": {"a": 7.881, "b": 10.293, "c": 4.64}, "sites": [["Mg", "2a", 0, 0, 0], ["Mg", "4e", 0.25, 0.25, 0], ["Mg", "4h", 0.2929, 0, 0.5], ["Sn", "2b", 0.5, 0, 0], ["Sn", "4j", 0, 0.182, 0.5]], "relaxed_in": "r²SCAN", "starting_structure": "a calculated one from the Alexandria database"}, "values": {"unscreened_plasma_energy_of_free_electrons_eV": 4.57, "least_unscreened_plasma_energy_over_polarisations_eV": 3.95, "polarisation_of_plasmon_and_onset": "along b", "lowest_plasmon_eV": 12.67, "interband_onset_eV": null, "reflectance_percent": {"450 nm": 72, "550 nm": 68, "633 nm": 69, "650 nm": 69}, "permittivity_at_633_nm": {"ε1": -11, "ε2": 36}, "interband_ε2": {"0.5 eV": 25, "0.75 eV": 27, "1 eV": 35, "1.25 eV": 48, "1.5 eV": 48, "2 eV": 35, "3 eV": 16, "5 eV": 2.8}, "plasmonic_quality_−ε1/ε2_at_633_nm": 0.3, "colour_CIELAB": {"L*": 86, "a*": 1, "b*": -3, "C*": 3}, "sunlight_absorbed_by_an_opaque_piece_percent": 33, "daylight_through_a_10_nm_film_percent": 12, "width_of_hyperbolic_range_eV": 0.0, "absorption_of_a_small_sphere_in_water_um2_per_um3": {"400 to 700 nm": 8.3, "700 to 1350 nm": 2.6}, "mean_interband_ε2_from_800_to_2500_nm": 37}, "ground_state": {"method": "r²SCAN", "program": "dft", "energy_above_hull_meV_per_atom": 125, "magnetic_order": "none"}, "notes_on_the_results": {"notes": ["The free electrons' plasma energy is 4.57 eV (4.0 along a, 5.3 along b and 4.4 along c). The plasmon is given for light polarised along b, where the crystal conducts best. That polarisation's ε₁ first rises through zero at 0.83 eV, but with an ε₂ of 47 that is too damped to count as a plasmon. The lowest zero that is sharp, or has little loss, is the plasmon at 12.67 eV.", "Up to 8 eV, the mean ε₂ of the transitions between bands has a local peak of 48 at 1.6 eV. For light polarised along b, the ε₂ of the transitions between bands is already over 1 at 0.3 eV, the lowest energy that is looked at, so no onset is given. A clear window, in which it stays under 1 just above the plasmon, is looked for only where the plasmon lies under 5 eV.", "At 633 nm, depending on the polarisation, it reflects 67% along a, 74% along b and 65% along c, a contrast of 8 points by the unrounded values.", "The absorption of a small sphere of it in water has no strong, clear peak between 0.5 and 5 eV, but rises to 93 μm² per μm³ by 5 eV. The sphere's plasmon needs ε₁ near −3.5 and a small ε₂.", "From 1.23 eV to 1.77 eV, ε₁ is negative for one polarisation and positive for another, and that is the widest of several such stretches. But to count as hyperbolic it has to be larger in size than ε₂ in both, and no such range is 0.05 eV wide. Within that stretch it comes nearest at 1.59 eV, where ε is 13 + 52i along a, −16 + 51i along b and 13 + 43i along c."]}, "run_times": {"this_property": ["r²SCAN single point with independent-particle optics (8 atoms, 336 k-points, 168-point k-mesh for the optics, 101 bands, k·p interpolation between the k-points): 68 s on 4 vCPUs (AMD EPYC)."]}}